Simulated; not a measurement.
{"formula": "EuCuScS3", "space_group": "Cmcm", "property": "band gap", "method": {"name": "HSE06, without phonons or spin–orbit coupling", "program": "our DFT code", "known_error": "In our tests on three rock-salt chalcogenides of divalent europium, HSE06's gap was 1 to 1.5 eV narrower than the measured one, and we have no test on its other compounds."}, "notes": ["With divalent europium this gap depends on the code: VASP's is usually about 0.3 eV narrower than our DFT code's.", "HSE06 with spin–orbit coupling isn't set up here for magnets.", "Coordinates of k are in the reciprocal axes of the conventional cell.", "The remaining notes are on the crystal's structure and ground state.", "r²SCAN can make the volume of a compound of divalent Eu 5% too small.", "r²SCAN puts europium's filled 4f states too high, so the real gap may be much wider than r²SCAN's.", "r²SCAN can choose the wrong magnetic order, or give one to a crystal that really has none."], "caution": "The crystal's structure or ground state is in some doubt; see the notes after the results.", "values": {"band_gap_eV": 1.4, "gap_type": "indirect", "valence_top_at": "Γ", "conduction_bottom_at": "zone-boundary point k = (0, 1, 0)", "least_direct_gap_eV": 1.43, "least_direct_gap_at": "zone-boundary point k = (0, 1, 0)", "band_gap_with_spin_orbit_eV": null}, "measured": ["Measured: band gap 1.63 eV (powder, diffuse reflectance)."], "structure": {"cell": {"a": 3.804, "b": 12.679, "c": 9.71}, "sites": [["Eu", "4c", 0, 0.2503, 0.25], ["Cu", "4c", 0, 0.5273, 0.25], ["Sc", "4a", 0, 0, 0], ["S", "4c", 0, 0.9239, 0.25], ["S", "8f", 0, 0.3653, 0.5607]], "relaxed_in": "r²SCAN", "starting_structure": "a calculated one from the Open Quantum Materials Database"}, "ground_state": {"method": "r²SCAN", "program": "our DFT code", "energy_above_hull_meV_per_atom": 0, "band_gap_eV": 0.14, "magnetic_order": "antiferromagnetic", "kind_of_order_is_decided_in_this_method": false}, "notes_on_the_results": {"notes": ["The remaining notes are on the crystal's structure and ground state.", "The magnetic order is undecided, since the lowest states are too close to rank with confidence."]}, "run_times": {"this_property": ["Our DFT code, HSE06 single point with band energies (12 atoms, 48 k-points, bands at 2 k-points, spin-polarised): 83 s on 16 vCPUs (Intel Xeon)."]}}